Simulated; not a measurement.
{"formula": "Nd2Cu2Cd", "space_group": "P4/mbm", "property": "Bader charges", "method": {"name": "r²SCAN, with Bader's analysis of the density", "program": "our DFT code", "known_error": "In our tests on ten compounds of lanthanides with 4f in the core, our DFT code's charge on the lanthanide was 0.03 to 0.08 e higher than VASP's, and no other element's differed by more."}, "notes": ["A Bader charge is not an oxidation state: in a salt it's usually smaller, and in an alloy it also counts how the atoms share the space.", "Our own script averages the atoms' charges, and gives any maximum of the density on a bond between two like atoms of a non-metal or metalloid to those atoms.", "Electrons between the atoms, as in an electride, count as an atom's unless the density has a maximum there.", "The remaining notes are on the crystal's structure and ground state.", "A real form can lie above another if it is made at high pressure or temperature. DFT can also misrank two forms, as r²SCAN puts rutile above anatase, and hcp Co above bcc.", "Nd is calculated as trivalent, with its 4f electrons held in the core, so their moment and levels are left out. Its PAW file is pslibrary's, regenerated with an added f projector that was set by agreement with VASP."], "structure": {"cell": {"a": 7.718, "c": 3.818}, "sites": [["Nd", "4g", 0.1763, 0.6763, 0], ["Cu", "4h", 0.383, 0.883, 0.5], ["Cd", "2b", 0, 0, 0.5]], "relaxed_in": "r²SCAN", "starting_structure": "a calculated one from the Materials Project"}, "values": {"mean_charges_e": {"Nd": 1.34, "Cu": -0.99, "Cd": -0.7}, "mean_basin_volumes_Å3": {"Nd": 21.6, "Cu": 21.1, "Cd": 28.4}}, "ground_state": {"method": "r²SCAN", "program": "our DFT code", "energy_above_hull_meV_per_atom": 12, "magnetic_order_without_4f_moments": "none"}, "notes_on_the_results": {"notes": ["The remaining notes are on the crystal's structure and ground state.", "The crystal lies 12 meV per atom above another structure of this formula, one from the Materials Project in space group Cmmm."]}, "run_times": {"this_property": ["Our DFT code, r²SCAN single point with Bader charges (10 atoms, 400 k-points): 25 s on 4 vCPUs (AMD EPYC)."]}}